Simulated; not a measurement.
{"series": "the O 1s line of O that is bonded to three Hf and one Ti at an interface, from that of the amorphous HfO₂ there, by the stack", "what_changes": "the stack, and the atom's own place and strain", "about": "These values are gathered from the members' own records, and the series may have further members that aren't given here. A pair of members is compared in the methods that have both. The methods disagree on it if two put it in opposite orders, each by more than any stated margin, and it's otherwise too close to tell if one is within that margin. Signs are counted likewise. A percentage is null where the mean size is within the margin. Agreement between methods doesn't show that they're right.", "quantities": [{"quantity": "its shift, in eV", "methods_and_checks": ["XPS binding energies by ΔSCF in VASP 6.6.1, with plane waves to 420 eV and PAW potentials, in the meta-GGA r²SCAN, the meta-GGA LAK and the GGA PBEsol, each self-consistent. A binding energy is the total energy with one core electron taken from one atom, less the ground state's, with the atoms held. The valence electrons relax about the hole. The hole is spherical and has no spin, and the other core electrons are frozen, so there are no multiplets, spin–orbit splittings, satellites or widths. The structures were relaxed beforehand in our DFT code's r²SCAN. The runs have the one k-point (¼, ¼, 0), 0.2 eV of Gaussian smearing and no spin. The electron goes to the Fermi level, so the cell stays neutral. The hole's periodic images are removed by this study's own model of a Gaussian charge between grounded plates, with the oxide's calculated optical permittivity. The metal's electrons screen the hole, partly on its own atom, whose gain is counted in the bands within about 1 eV of the Fermi level. Holes are made only in the metal and within about 5.5 Å of it, since in so small a cell a further one and its images can pull the oxide's conduction band down to the Fermi level. Each binding energy is calculated as a difference from the same line in a gas, and put on an absolute scale by the measured O 1s at 539.9 eV in H₂O (as given in Huang, J. Chem. Theory Comput., 20, 7990, 2024). A shift uses no measured value. Against measurements, this study's HSE06 values (r²SCAN's at metals) were off on average by 0.32 eV (28.4%) in 55 shifts of atoms at interfaces or defects (with the right sign in 50 of the 51 of 0.3 eV or more), 0.33 eV (12.1%) in 16 shifts between layers (with the right sign in 16 of the 16 of 0.3 eV or more) and 0.42 eV (42% of a typical shift of 1 eV) in 38 lines counted from another element's or from a metal's Fermi level. Our marks are 25% with nine right signs in ten for each of the first two groups, and 0.5 eV for the third. By those, the first misses. Without GeO₂'s values, whose miss led us to change Ge's PAW file, the first group was 0.29 eV (26.6%) off, and the first misses. 49 more measured values have no calculated one. A measured peak's assignment to a bonding is itself often inferred, and some were measured on another shell, as Ga's and Ge's 3d. Of the shifts in the first two groups, O's 12 were 0.50 eV (32.1%) off. As a test of the frozen core, HSE06's shifts between gas molecules were set against all-electron ΔSCF in PySCF: O 1s was, on average over 15 shifts, 0.02 eV (1%) off. Each value is one atom's, in one small model, and atoms of one bonding differ by a few tenths of an eV in a glass. The core is frozen but for the hole."], "members": [{"member": "O149 in a stack of amorphous HfO₂ between Ti₃AlC(001) electrodes, 2.4 Å into the amorphous HfO₂ from the electrode's outer plane at interface 1", "note": "At a gate the oxide's mean line has the screening of up to three holes, which the metal screens unevenly, so it's uncertain by a few tenths of an eV.", "r²SCAN": -0.09, "LAK": -0.11, "PBEsol": -0.03}, {"member": "O186 in a stack of amorphous HfO₂ between TiN(001) electrodes, 2.2 Å into the amorphous HfO₂ from the electrode's outer plane at interface 1", "note": "At a gate the oxide's mean line has the screening of up to three holes, which the metal screens unevenly, so it's uncertain by a few tenths of an eV.", "r²SCAN": 0.1, "LAK": 0.07, "PBEsol": 0.13}, {"member": "O227 in a stack of amorphous HfO₂ between Ti₃AlC(001) electrodes, 2.1 Å into the amorphous HfO₂ from the electrode's outer plane at interface 2", "note": "At a gate the oxide's mean line has the screening of up to three holes, which the metal screens unevenly, so it's uncertain by a few tenths of an eV.", "r²SCAN": 0.1, "LAK": 0.04, "PBEsol": 0.18}], "agreement": {"margin": 0.1, "all methods": {"on_each_member's_sign": {"agree": 0, "disagree": 0, "too_close_to_tell": 3}, "on_each_pair's_order": {"agree": 2, "disagree": 0, "too_close_to_tell": 1}}, "LAK against r²SCAN": {"on_each_member's_sign": {"agree": 0, "disagree": 0, "too_close_to_tell": 3}, "on_each_pair's_order": {"agree": 2, "disagree": 0, "too_close_to_tell": 1}, "mean_difference": -0.0367, "mean_absolute_difference_as_percent_of_the_mean_size": null, "mean_absolute_difference_in_changes_between_members_as_percent_of_their_mean_size": 21.1}, "PBEsol against r²SCAN": {"on_each_member's_sign": {"agree": 0, "disagree": 0, "too_close_to_tell": 3}, "on_each_pair's_order": {"agree": 2, "disagree": 0, "too_close_to_tell": 1}, "mean_difference": 0.0567, "mean_absolute_difference_as_percent_of_the_mean_size": null, "mean_absolute_difference_in_changes_between_members_as_percent_of_their_mean_size": 26.3}}}]}